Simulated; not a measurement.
{"formula": "K2TlTiBr6", "space_group": "P-1", "property": "magnetic ordering temperature, exchange couplings and magnons", "method": {"name": "r²SCAN+U+rVV10 (U = 1.4 eV on Ti) fit to collinear orders' energies, with a classical Monte Carlo", "program": "The DFT code and UppASD 6.0.2", "known_error": "On oxides and fluorides with a U it was mostly too low, and came within a quarter of the measured ordering temperature for 7 of 9 in our first test but only 1 of 11 in a second, where it gave 0.1 to 2 times the measured one, and it was far too high for a ferromagnetic iodide."}, "notes": ["These values belong to the calculated collinear order, which may well not be the real one, and another order would have others.", "The couplings are from the energies of collinear orders, with the relaxed crystal held. 18 runs were made, in cells of up to 40 atoms. The k-meshes have 12 to 18 points.", "The Curie–Weiss temperature is much rougher than an ordering temperature, and can have the wrong sign where couplings compete.", "With the same couplings, quantum spins S would have mean-field and Curie–Weiss temperatures (S + 1)/S times as large as these classical ones.", "With a U the couplings and magnons may still be too strong. Classical spins order too low, which can hide that in the temperature.", "The values leave out spin–orbit coupling.", "The remaining notes are on the crystal's structure and ground state.", "In our tests on five chlorides and bromides, the gap in r²SCAN with a U was up to 1.5 eV too narrow.", "r²SCAN+U+rVV10 can choose the wrong magnetic order, or give one to a crystal that really has none.", "A U can give moments to a compound with one d electron that really has none, as it does the metal SrVO₃, and VO₂, whose ions really pair.", "With a U, an order of the d orbitals can distort a crystal far more than it really does."], "caution": "Some of these results are doubtful; see the notes after them.", "values": {"curie_temperature_K": null}, "structure": {"cell": {"a": 7.445, "b": 7.66, "c": 7.671, "alpha": 64.61, "beta": 64.69, "gamma": 64.33}, "sites": [["K", "2i", 0.2675, 0.2749, 0.2605], ["Tl", "1a", 0, 0, 0], ["Ti", "1h", 0.5, 0.5, 0.5], ["Br", "2i", 0.1726, 0.6928, 0.376], ["Br", "2i", 0.2899, 0.6234, 0.8228], ["Br", "2i", 0.3839, 0.1752, 0.6933]], "relaxed_in": "r²SCAN+U+rVV10 (U = 1.4 eV on Ti)", "starting_structure": "a calculated one from the Alexandria database"}, "ground_state": {"method": "r²SCAN+U+rVV10", "program": "dft", "energy_above_hull_meV_per_atom": 29, "magnetic_order": "ferromagnetic", "kind_of_order_is_decided_in_this_method": false}, "notes_on_the_results": {"notes": ["The fit is too poor for any of the figures below to be given as a value. Such a misfit comes from couplings of more than two spins, from orbitals that are filled differently in different orders, or from longer couplings than could be fitted.", "They are fitted to E = −Σ J e·e over pairs of unit vectors, so a positive J favours parallel spins. There are 6 couplings, out to 8.2 Å, which take in those of longer bonds. Of the couplings, 3 are too small to tell from none, and taken as none. The fit misses the energies by 0.03 meV per spin, where those energies span 0.43 meV per spin. The spins are Ti 1.0 μB, by the orders' net moments.", "The chief couplings in meV, each with the first atom's number of such neighbours: Ti–Ti +0.10 (2 at 7.67 Å), +0.06 (2 at 7.67 Å), −0.07 (2 at 8.09 Å).", "All of one atom's couplings add up to: Ti +0.19 meV.", "Cooled in UppASD, the model ends in another collinear order, 0.13 meV per spin below this order. That gain is 58.5% of the cooled state's energy. In that state the Ti–Ti pairs at 8.09 Å that are parallel in this order have a mean cosine of −1.00.", "In a classical Monte Carlo (UppASD) the cooled state orders at 1.2 K, against 1.7 K in mean field. That state isn't the collinear order that was calculated. The Curie–Weiss temperature is +0.72 K for these classical spins.", "The remaining notes are on the crystal's structure and ground state.", "The crystal's relaxation moved far from the starting structure.", "The crystal's relaxation began in space group R3 with 10 atoms in the primitive cell, and didn't keep that symmetry.", "The magnetic order is undecided, since the lowest states are too close to rank with confidence. The spins lie 7.4 Å or more apart and hardly couple, so they would be paramagnetic at all but the lowest temperatures.", "The gap depends on the order: in r²SCAN+U+rVV10 and on the same k-points, another state, with opposed spins and no net moment, has a gap that is 0.16 eV wider."]}, "run_times": {"this_property": ["r²SCAN+U+rVV10 single point, 18 runs (spin-polarised): from 13 s (20 atoms, 18 k-points) to 59 s (40 atoms, 12 k-points) on 16 vCPUs (Intel Xeon), summing to 7.8 min.", "UppASD, classical Heisenberg Monte Carlo temperature scan with the model's ground state (1 spin and 3 couplings per cell, supercells of some thousands of spins): 33 s on 16 vCPUs (AMD EPYC).", "Together these used 2.2 vCPU-hours."]}}